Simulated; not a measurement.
{"material": "Ni₂Ga₃ on Ge(110)", "family": "metallic compounds on silicon and germanium", "design": {"semiconductor": "Ge", "face": "(110)", "contact": "Ni2Ga3"}, "name": "Ni₂Ga₃ on Ge(110)", "semiconductor": "Ge", "semiconductor_face": "(110)", "contact": "Ni2Ga3", "contact_structure": "relaxed from COD 7221118", "contact_space_group": "P-3m1", "spin": "none, so any magnetic order is left out", "terminating_element": null, "segregated_element": null, "method": "Periodic cells of alternating semiconductor and contact, each with two interfaces and its own orientation of the contact, which takes the strain. The learned potential PET-MAD chose each cell's endings and arrangement. Our DFT code then relaxed all but the semiconductor's middle in r²SCAN (PAW, 480 eV). A barrier joins r²SCAN's Fermi level to the bulk's HSE06 band edges through the electrostatic potential in that middle, with spin–orbit coupling in the valence edge. It and the interface energy are means of the cell's two interfaces. The interface energy is against the bulk semiconductor and the strained contact, whose strain energy is the learned potential's, at the chemical potentials given, which are in the middle of any range that is left free, and against the pure element for any added atoms. That with no reservoir has each cell at the potentials that favour it least, of those that the two crystals allow. A relaxation has settled once its forces are under 0.12 eV/Å and the next step promises under 0.03 eV, or once they are under 0.35 eV/Å and two steps have gained under 0.03 eV.", "check_against_measurements": {"summary": "This method failed its comparison with measurements on such contacts. Against published barriers of 12 compound contacts on Si and Ge, half of them sputtered nitrides and most with one reading, it was 0.30 eV off (root mean square). The difference between two contacts was 0.36 eV off, which is worse than the 0.26 eV of predicting none, and had the right sign in only 7 of 18 pairs that differ by 0.2 eV or more. Three of the nitrides, including the worst miss, had an amorphous layer at the interface, which the calculation lacks, but it fails without them too. SiGe and interface energies are unchecked. So these values are this method's, and aren't known to be a real contact's.", "properties": {}}, "known_limit": "In the comparison with measurements, six of the seven contacts on Ge whose electron barriers were calculated under 0.35 eV measure 0.49 to 0.60 eV. So a low calculated electron barrier on Ge, or a high one for holes, is probably not a real contact's.", "notes": ["every interface is clean and at 0 K; the search lets the outer 3 to 4 Å of each crystal mix, which for a reactive metal can take up most or all of the contact, as that may be only 11 Å thick", "the search is short and can miss the lowest arrangement, and the barriers have no image lowering or band bending", "the k-mesh is shifted to leave out the zone's centre, so states at a band's very edge aren't sampled; a negative barrier means that the Fermi level lies in the band, and its size is rough", "VASP supplied the band edges' small steps from the k-mesh to the true extrema, and the spin–orbit shift"], "electron_barrier_eV": 0.51, "hole_barrier_eV": 0.14, "hse06_band_gap_eV": 0.65, "interface_energy_J_per_m2": 1.13, "interface_energy_with_no_reservoir_J_per_m2": 1.33, "values_are": "means over the cells", "cells_without_a_result": 0, "barrier_standard_error_eV": 0.1, "barrier_standard_error_is": "from the 0.14 eV by which such a contact's cells usually scatter", "chemical_potentials_against_the_elements_eV": {"Ge": 0.0, "Ni": -0.53, "Ga": -0.35}, "cells": [{"contact_face": "(10-11)", "contact_strains_percent": [-0.2, -4.9], "area_angstrom2": 91.1, "formula": "Ga50Ge105Ni41", "electron_barrier_eV": 0.44, "hole_barrier_eV": 0.21, "interface_energy_J_per_m2": 1.12, "rough_electron_barriers_at_the_semiconductors_upper_and_lower_faces_from_the_field_in_its_middle_eV": [0.49, 0.39], "k_mesh": [4, 2, 1], "largest_force_eV_per_angstrom": 0.06, "relaxation_settled": true, "thickest_mixed_layer_angstrom": 0.3, "contact_atoms": 91, "contact_atoms_over_3.6_angstrom_from_the_semiconductors": 55, "structure_from_the_learned_potential": {"lattice_angstrom": [[8.027, 0.0, 0.0], [0.0, 11.351, 0.0], [-2.061, -0.095, 38.949]], "species": ["Ni", "Ni", "Ni", "Ni", "Ni", "Ni", "Ni", "Ni", "Ga", "Ga", "Ga", "Ga", "Ga", "Ga", "Ga", "Ga", "Ga", "Ga", "Ga", "Ga", "Ni", "Ni", "Ni", "Ni", "Ni", "Ni", "Ni", "Ni", "Ga", "Ga", "Ge", "Ge", "Ge", "Ge", "Ge", "Ge", "Ge", "Ge", "Ge", "Ge", "Ge", "Ge", "Ge", "Ge", "Ge", "Ge", "Ge", "Ge", "Ge", "Ge", "Ge", "Ge", "Ge", "Ge", "Ge", "Ge", "Ge", "Ge", "Ge", "Ge", "Ge", "Ge", "Ge", "Ge", "Ge", "Ge", "Ge", "Ge", "Ge", "Ge", "Ge", "Ge", "Ge", "Ge", "Ge", "Ge", "Ge", "Ge", "Ge", "Ge", "Ge", "Ge", "Ge", "Ge", "Ge", "Ge", "Ge", "Ge", "Ge", "Ge", "Ge", "Ge", "Ge", "Ge", "Ge", "Ge", "Ge", "Ge", "Ge", "Ge", "Ge", "Ge", "Ge", "Ge", "Ge", "Ge", "Ge", "Ge", "Ge", "Ge", "Ge", "Ge", "Ge", "Ge", "Ge", "Ge", "Ge", "Ge", "Ge", "Ge", "Ge", "Ge", "Ge", "Ge", "Ge", "Ge", "Ge", "Ge", "Ge", "Ni", "Ge", "Ge", "Ge", "Ge", "Ge", "Ge", "Ni", "Ni", "Ni", "Ni", "Ni", "Ni", "Ni", "Ni", "Ga", "Ga", "Ga", "Ga", "Ga", "Ga", "Ga", "Ga", "Ga", "Ga", "Ga", "Ga", "Ni", "Ni", "Ni", "Ni", "Ni", "Ni", "Ni", "Ni", "Ga", "Ga", "Ga", "Ga", "Ga", "Ga", "Ga", "Ga", "Ga", "Ga", "Ga", "Ga", "Ni", "Ni", "Ni", "Ni", "Ni", "Ni", "Ni", "Ni", "Ga", "Ga", "Ga", "Ga", "Ga", "Ga", "Ga", "Ga", "Ga", "Ga", "Ga", "Ga"], "cartesian_positions_angstrom": [[3.037, 4.645, -16.696], [7.05, 4.646, -16.695], [5.065, 10.32, -16.683], [1.051, 10.319, -16.683], [5.075, 6.375, -16.514], [1.06, 6.374, -16.514], [3.026, 0.693, -16.502], [7.039, 0.693, -16.502], [2.967, 2.78, -15.228], [5.136, 8.452, -15.222], [6.98, 2.78, -15.227], [1.124, 8.452, -15.222], [1.004, 0.853, -15.192], [5.018, 0.853, -15.192], [1.005, 4.436, -15.149], [5.018, 4.436, -15.149], [7.1, 10.116, -15.106], [3.086, 10.116, -15.106], [7.103, 6.445, -15.078], [3.09, 6.445, -15.077], [1.101, 6.522, -13.839], [5.114, 6.522, -13.839], [6.992, 0.892, -13.731], [2.979, 0.892, -13.731], [4.822, 2.653, -13.543], [0.809, 2.652, -13.543], [3.247, 8.293, -13.514], [7.26, 8.293, -13.513], [1.006, 0.544, -12.424], [5.02, 0.544, -12.424], [0.852, 4.748, -12.368], [4.866, 4.748, -12.369], [6.995, 10.232, -12.265], [2.982, 10.232, -12.265], [5.269, 8.138, -12.191], [1.256, 8.138, -12.191], [6.79, 2.917, -12.158], [2.777, 2.917, -12.158], [4.006, 5.612, -10.115], [8.02, 5.612, -10.115], [6.108, 1.551, -10.056], [2.095, 1.55, -10.056], [7.965, 11.32, -10.055], [3.952, 11.32, -10.055], [5.962, 7.072, -10.041], [1.949, 7.072, -10.04], [2.049, 8.492, -8.048], [6.062, 8.492, -8.049], [3.973, 4.27, -8.048], [7.987, 4.27, -8.048], [0.048, 9.91, -8.035], [4.062, 9.91, -8.035], [1.967, 2.869, -8.001], [5.98, 2.869, -8.001], [6.02, 7.095, -6.02], [6.02, 1.419, -6.02], [2.007, 7.095, -6.02], [2.007, 1.419, -6.02], [0.0, 0.0, -6.02], [0.0, 5.676, -6.02], [4.013, 0.0, -6.02], [4.013, 5.676, -6.02], [0.0, 9.932, -4.013], [0.0, 4.257, -4.013], [4.013, 9.932, -4.013], [4.013, 4.257, -4.013], [2.007, 2.838, -4.013], [2.007, 8.514, -4.013], [6.02, 2.838, -4.013], [6.02, 8.514, -4.013], [2.007, 1.419, -2.007], [2.007, 7.095, -2.007], [6.02, 1.419, -2.007], [6.02, 7.095, -2.007], [4.013, 5.676, -2.007], [4.013, 0.0, -2.007], [0.0, 5.676, -2.007], [0.0, 0.0, -2.007], [4.013, 4.257, 0.0], [4.013, 9.932, 0.0], [0.0, 4.257, 0.0], [0.0, 9.932, 0.0], [6.02, 8.514, 0.0], [6.02, 2.838, 0.0], [2.007, 8.514, 0.0], [2.007, 2.838, 0.0], [6.02, 7.095, 2.007], [6.02, 1.419, 2.007], [2.007, 7.095, 2.007], [2.007, 1.419, 2.007], [0.0, 0.0, 2.007], [0.0, 5.676, 2.007], [4.013, 0.0, 2.007], [4.013, 5.676, 2.007], [0.0, 9.932, 4.013], [0.0, 4.257, 4.013], [4.013, 9.932, 4.013], [4.013, 4.257, 4.013], [2.007, 2.838, 4.013], [2.007, 8.514, 4.013], [6.02, 2.838, 4.013], [6.02, 8.514, 4.013], [2.007, 1.419, 6.02], [2.007, 7.095, 6.02], [6.02, 1.419, 6.02], [6.02, 7.095, 6.02], [4.013, 5.676, 6.02], [4.013, 0.0, 6.02], [0.0, 5.676, 6.02], [0.0, 0.0, 6.02], [0.047, 4.218, 7.982], [3.968, 9.936, 8.037], [7.967, 9.94, 8.033], [1.945, 8.534, 8.03], [4.062, 4.259, 8.044], [6.06, 2.839, 8.035], [2.062, 2.836, 8.037], [5.961, 8.512, 8.06], [4.078, 11.387, 9.998], [7.953, 5.567, 9.996], [0.065, 11.345, 10.028], [2.03, 7.123, 10.05], [6.048, 1.482, 10.085], [2.011, 1.473, 10.089], [6.063, 7.098, 10.084], [3.922, 5.584, 10.119], [7.221, 4.245, 12.093], [4.796, 10.359, 12.138], [0.761, 10.229, 12.153], [5.019, 6.515, 12.153], [3.285, 4.232, 12.157], [3.268, 8.118, 12.219], [1.168, 2.356, 12.324], [6.786, 8.142, 12.32], [5.194, 2.343, 12.329], [1.0, 6.624, 12.446], [2.807, 10.104, 13.424], [1.189, 4.446, 13.453], [6.828, 10.149, 13.468], [5.23, 4.424, 13.497], [2.999, 6.199, 13.683], [7.106, 6.164, 13.693], [0.929, 0.557, 13.766], [4.958, 0.574, 13.8], [5.032, 6.376, 14.901], [2.948, 0.641, 14.994], [6.98, 0.646, 15.027], [2.93, 8.321, 15.048], [1.024, 2.664, 15.087], [6.993, 8.344, 15.088], [5.036, 2.655, 15.099], [0.924, 9.993, 15.164], [4.91, 9.983, 15.162], [3.092, 4.318, 15.168], [1.018, 6.215, 15.181], [7.059, 4.304, 15.186], [6.992, 6.393, 16.432], [3.039, 6.394, 16.433], [4.981, 0.712, 16.45], [0.978, 0.717, 16.453], [4.991, 8.105, 16.6], [3.007, 2.441, 16.626], [0.976, 8.129, 16.637], [7.024, 2.439, 16.641], [0.986, 10.226, 17.947], [4.997, 10.211, 17.933], [2.997, 4.545, 17.938], [7.002, 4.546, 17.943], [5.007, 2.522, 18.008], [0.998, 2.528, 18.006], [6.996, 8.205, 17.998], [2.994, 8.209, 17.99], [2.991, 0.525, 18.034], [6.998, 0.522, 18.038], [5.002, 6.205, 18.034], [0.989, 6.212, 18.055], [2.997, 2.63, 19.355], [7.011, 2.629, 19.356], [4.998, 8.305, 19.348], [0.986, 8.304, 19.345], [2.996, 10.036, 19.536], [7.008, 10.035, 19.537], [4.997, 4.362, 19.531], [0.984, 4.365, 19.529], [2.986, 0.777, 20.828], [7.0, 0.777, 20.83], [5.005, 6.461, 20.842], [0.992, 6.467, 20.853], [7.0, 4.465, 20.881], [2.987, 4.466, 20.881], [0.993, 10.126, 20.894], [5.006, 10.129, 20.892], [4.997, 2.446, 20.947], [0.984, 2.446, 20.945], [7.006, 8.122, 20.948], [2.995, 8.122, 20.947]]}, "structure_relaxed_in_r2scan": {"lattice_angstrom": [[8.027, 0.0, 0.0], [0.0, 11.351, 0.0], [-2.034, -0.127, 38.942]], "species": ["Ni", "Ni", "Ni", "Ni", "Ni", "Ni", "Ni", "Ni", "Ga", "Ga", "Ga", "Ga", "Ga", "Ga", "Ga", "Ga", "Ga", "Ga", "Ga", "Ga", "Ni", "Ni", "Ni", "Ni", "Ni", "Ni", "Ni", "Ni", "Ga", "Ga", "Ge", "Ge", "Ge", "Ge", "Ge", "Ge", "Ge", "Ge", "Ge", "Ge", "Ge", "Ge", "Ge", "Ge", "Ge", "Ge", "Ge", "Ge", "Ge", "Ge", "Ge", "Ge", "Ge", "Ge", "Ge", "Ge", "Ge", "Ge", "Ge", "Ge", "Ge", "Ge", "Ge", "Ge", "Ge", "Ge", "Ge", "Ge", "Ge", "Ge", "Ge", "Ge", "Ge", "Ge", "Ge", "Ge", "Ge", "Ge", "Ge", "Ge", "Ge", "Ge", "Ge", "Ge", "Ge", "Ge", "Ge", "Ge", "Ge", "Ge", "Ge", "Ge", "Ge", "Ge", "Ge", "Ge", "Ge", "Ge", "Ge", "Ge", "Ge", "Ge", "Ge", "Ge", "Ge", "Ge", "Ge", "Ge", "Ge", "Ge", "Ge", "Ge", "Ge", "Ge", "Ge", "Ge", "Ge", "Ge", "Ge", "Ge", "Ge", "Ge", "Ge", "Ge", "Ge", "Ge", "Ge", "Ge", "Ge", "Ni", "Ge", "Ge", "Ge", "Ge", "Ge", "Ge", "Ni", "Ni", "Ni", "Ni", "Ni", "Ni", "Ni", "Ni", "Ga", "Ga", "Ga", "Ga", "Ga", "Ga", "Ga", "Ga", "Ga", "Ga", "Ga", "Ga", "Ni", "Ni", "Ni", "Ni", "Ni", "Ni", "Ni", "Ni", "Ga", "Ga", "Ga", "Ga", "Ga", "Ga", "Ga", "Ga", "Ga", "Ga", "Ga", "Ga", "Ni", "Ni", "Ni", "Ni", "Ni", "Ni", "Ni", "Ni", "Ga", "Ga", "Ga", "Ga", "Ga", "Ga", "Ga", "Ga", "Ga", "Ga", "Ga", "Ga"], "cartesian_positions_angstrom": [[3.009, 4.652, -16.692], [7.022, 4.652, -16.692], [5.052, 10.328, -16.696], [1.035, 10.328, -16.697], [5.055, 6.386, -16.503], [1.038, 6.386, -16.505], [3.008, 0.709, -16.504], [7.021, 0.708, -16.503], [2.932, 2.782, -15.212], [5.153, 8.455, -15.221], [6.945, 2.782, -15.212], [1.139, 8.456, -15.22], [0.975, 0.872, -15.209], [4.988, 0.872, -15.209], [0.974, 4.432, -15.154], [4.988, 4.432, -15.153], [7.107, 10.106, -15.118], [3.095, 10.108, -15.117], [7.094, 6.457, -15.065], [3.081, 6.455, -15.064], [1.098, 6.51, -13.841], [5.111, 6.51, -13.84], [6.946, 0.859, -13.748], [2.933, 0.86, -13.75], [4.735, 2.657, -13.513], [0.72, 2.658, -13.514], [3.294, 8.31, -13.509], [7.308, 8.31, -13.506], [0.97, 0.514, -12.478], [4.982, 0.513, -12.477], [0.895, 4.742, -12.359], [4.907, 4.742, -12.358], [6.968, 10.239, -12.241], [2.952, 10.238, -12.242], [5.322, 8.094, -12.194], [1.309, 8.092, -12.194], [6.735, 2.902, -12.126], [2.721, 2.901, -12.128], [4.032, 5.607, -10.106], [8.045, 5.606, -10.106], [6.111, 1.577, -10.045], [2.097, 1.576, -10.046], [7.955, 11.335, -10.053], [3.943, 11.336, -10.055], [5.99, 7.076, -10.027], [1.977, 7.075, -10.026], [2.07, 8.5, -8.044], [6.083, 8.5, -8.044], [3.98, 4.268, -8.043], [7.994, 4.268, -8.043], [0.071, 9.918, -8.034], [4.085, 9.918, -8.035], [1.969, 2.869, -7.982], [5.983, 2.87, -7.981], [6.02, 7.095, -6.02], [6.02, 1.419, -6.02], [2.007, 7.095, -6.02], [2.007, 1.419, -6.02], [0.0, 0.0, -6.02], [0.0, 5.676, -6.02], [4.013, 0.0, -6.02], [4.013, 5.676, -6.02], [0.0, 9.932, -4.013], [0.0, 4.257, -4.013], [4.013, 9.932, -4.013], [4.013, 4.257, -4.013], [2.007, 2.838, -4.013], [2.007, 8.514, -4.013], [6.02, 2.838, -4.013], [6.02, 8.514, -4.013], [2.007, 1.419, -2.007], [2.007, 7.095, -2.007], [6.02, 1.419, -2.007], [6.02, 7.095, -2.007], [4.013, 5.676, -2.007], [4.013, 0.0, -2.007], [0.0, 5.676, -2.007], [0.0, 0.0, -2.007], [4.013, 4.257, 0.0], [4.013, 9.932, 0.0], [0.0, 4.257, 0.0], [0.0, 9.932, 0.0], [6.02, 8.514, 0.0], [6.02, 2.838, 0.0], [2.007, 8.514, 0.0], [2.007, 2.838, 0.0], [6.02, 7.095, 2.007], [6.02, 1.419, 2.007], [2.007, 7.095, 2.007], [2.007, 1.419, 2.007], [0.0, 0.0, 2.007], [0.0, 5.676, 2.007], [4.013, 0.0, 2.007], [4.013, 5.676, 2.007], [0.0, 9.932, 4.013], [0.0, 4.257, 4.013], [4.013, 9.932, 4.013], [4.013, 4.257, 4.013], [2.007, 2.838, 4.013], [2.007, 8.514, 4.013], [6.02, 2.838, 4.013], [6.02, 8.514, 4.013], [2.007, 1.419, 6.02], [2.007, 7.095, 6.02], [6.02, 1.419, 6.02], [6.02, 7.095, 6.02], [4.013, 5.676, 6.02], [4.013, 0.0, 6.02], [0.0, 5.676, 6.02], [0.0, 0.0, 6.02], [0.043, 4.202, 7.952], [3.949, 9.931, 8.034], [7.951, 9.939, 8.031], [1.924, 8.528, 8.031], [4.059, 4.25, 8.027], [6.051, 2.832, 8.031], [2.057, 2.83, 8.036], [5.944, 8.511, 8.056], [4.053, 11.39, 9.985], [7.93, 5.539, 9.964], [0.043, 11.344, 10.025], [2.021, 7.087, 10.046], [6.029, 1.483, 10.082], [1.994, 1.484, 10.091], [6.066, 7.085, 10.064], [3.917, 5.562, 10.114], [7.274, 4.258, 12.052], [4.745, 10.402, 12.148], [0.711, 10.244, 12.157], [5.069, 6.567, 12.157], [3.312, 4.238, 12.149], [3.296, 8.132, 12.207], [1.097, 2.384, 12.302], [6.877, 8.161, 12.306], [5.152, 2.359, 12.32], [1.047, 6.681, 12.492], [2.762, 10.114, 13.433], [1.264, 4.475, 13.434], [6.766, 10.151, 13.481], [5.296, 4.429, 13.483], [3.038, 6.254, 13.696], [7.161, 6.176, 13.706], [0.914, 0.578, 13.757], [4.95, 0.595, 13.804], [5.066, 6.385, 14.894], [2.946, 0.654, 14.98], [6.976, 0.645, 15.018], [2.93, 8.342, 15.054], [1.046, 2.671, 15.075], [6.991, 8.344, 15.075], [5.048, 2.663, 15.099], [0.906, 10.005, 15.159], [4.896, 9.999, 15.162], [3.126, 4.338, 15.142], [1.041, 6.204, 15.202], [7.083, 4.314, 15.18], [7.001, 6.389, 16.44], [3.05, 6.395, 16.436], [4.987, 0.715, 16.454], [0.984, 0.719, 16.445], [4.999, 8.107, 16.604], [3.014, 2.459, 16.62], [0.975, 8.133, 16.643], [7.033, 2.444, 16.635], [0.999, 10.226, 17.945], [5.009, 10.21, 17.932], [2.995, 4.546, 17.938], [7.007, 4.544, 17.949], [5.012, 2.524, 17.997], [1.006, 2.527, 17.996], [7.0, 8.203, 17.99], [2.999, 8.206, 17.983], [3.002, 0.527, 18.013], [7.012, 0.519, 18.019], [5.004, 6.198, 18.023], [0.993, 6.215, 18.058], [3.004, 2.623, 19.35], [7.017, 2.618, 19.348], [5.002, 8.297, 19.342], [0.989, 8.299, 19.344], [3.004, 10.025, 19.53], [7.019, 10.024, 19.534], [4.996, 4.351, 19.531], [0.984, 4.356, 19.531], [3.0, 0.761, 20.821], [7.012, 0.763, 20.826], [5.006, 6.444, 20.846], [0.994, 6.453, 20.864], [7.0, 4.452, 20.884], [2.986, 4.454, 20.883], [1.005, 10.113, 20.896], [5.016, 10.118, 20.89], [5.007, 2.433, 20.941], [0.996, 2.433, 20.938], [7.004, 8.104, 20.941], [2.999, 8.104, 20.938]]}}, {"contact_face": "(01-11)", "contact_strains_percent": [-0.2, -4.9], "area_angstrom2": 91.1, "formula": "Ga56Ge100Ni38", "electron_barrier_eV": 0.58, "hole_barrier_eV": 0.07, "interface_energy_J_per_m2": 1.15, "k_mesh": [4, 2, 1], "largest_force_eV_per_angstrom": 0.058, "relaxation_settled": true, "thickest_mixed_layer_angstrom": 0.1, "contact_atoms": 94, "contact_atoms_over_3.6_angstrom_from_the_semiconductors": 59, "structure_from_the_learned_potential": {"lattice_angstrom": [[8.027, 0.0, 0.0], [0.0, 11.351, 0.0], [-3.013, 4.291, 38.753]], "species": ["Ni", "Ni", "Ni", "Ni", "Ga", "Ga", "Ga", "Ga", "Ga", "Ga", "Ga", "Ga", "Ni", "Ni", "Ni", "Ni", "Ga", "Ga", "Ga", "Ga", "Ga", "Ga", "Ga", "Ga", "Ni", "Ni", "Ni", "Ni", "Ge", "Ge", "Ge", "Ge", "Ge", "Ge", "Ge", "Ge", "Ge", "Ge", "Ge", "Ge", "Ge", "Ge", "Ge", "Ge", "Ge", "Ge", "Ge", "Ge", "Ge", "Ge", "Ge", "Ge", "Ge", "Ge", "Ge", "Ge", "Ge", "Ge", "Ge", "Ge", "Ge", "Ge", "Ge", "Ge", "Ge", "Ge", "Ge", "Ge", "Ge", "Ge", "Ge", "Ge", "Ge", "Ge", "Ge", "Ge", "Ge", "Ge", "Ge", "Ge", "Ge", "Ge", "Ge", "Ge", "Ge", "Ge", "Ge", "Ge", "Ge", "Ge", "Ge", "Ge", "Ge", "Ge", "Ge", "Ge", "Ge", "Ge", "Ge", "Ge", "Ge", "Ge", "Ge", "Ge", "Ge", "Ge", "Ge", "Ge", "Ge", "Ge", "Ge", "Ge", "Ge", "Ge", "Ge", "Ge", "Ge", "Ge", "Ge", "Ge", "Ge", "Ge", "Ge", "Ge", "Ge", "Ge", "Ge", "Ge", "Ni", "Ni", "Ga", "Ga", "Ga", "Ga", "Ni", "Ni", "Ni", "Ni", "Ga", "Ga", "Ga", "Ga", "Ga", "Ga", "Ga", "Ga", "Ni", "Ni", "Ni", "Ni", "Ga", "Ga", "Ga", "Ga", "Ni", "Ni", "Ni", "Ni", "Ga", "Ga", "Ga", "Ga", "Ga", "Ga", "Ga", "Ga", "Ni", "Ni", "Ni", "Ni", "Ga", "Ga", "Ga", "Ga", "Ni", "Ni", "Ni", "Ni", "Ga", "Ga", "Ga", "Ga", "Ga", "Ga", "Ga", "Ga", "Ni", "Ni", "Ni", "Ni", "Ga", "Ga", "Ga", "Ga"], "cartesian_positions_angstrom": [[7.029, 8.131, -16.84], [3.016, 8.13, -16.842], [1.003, 2.455, -16.847], [5.016, 2.455, -16.847], [7.02, 1.036, -16.546], [3.006, 1.036, -16.545], [1.01, 6.711, -16.541], [5.023, 6.711, -16.542], [3.048, 10.07, -15.472], [7.062, 10.071, -15.471], [0.971, 4.393, -15.473], [4.984, 4.393, -15.474], [1.024, 8.583, -15.073], [7.01, 2.906, -15.079], [5.037, 8.582, -15.073], [2.997, 2.906, -15.079], [7.032, 7.432, -14.471], [1.003, 1.759, -14.474], [5.016, 1.759, -14.474], [3.019, 7.432, -14.472], [5.087, 10.615, -13.816], [2.946, 4.936, -13.818], [1.074, 10.615, -13.816], [6.96, 4.936, -13.818], [4.997, 6.265, -13.789], [3.038, 0.592, -13.791], [7.051, 0.592, -13.791], [0.984, 6.265, -13.788], [2.667, 2.623, -12.358], [6.681, 2.623, -12.358], [5.363, 8.3, -12.36], [1.35, 8.3, -12.36], [3.356, 10.053, -12.04], [7.369, 10.052, -12.04], [4.677, 4.373, -12.04], [0.664, 4.373, -12.039], [6.032, 7.122, -10.124], [2.018, 7.121, -10.124], [2.003, 1.447, -10.121], [6.016, 1.447, -10.121], [7.976, 11.346, -10.006], [3.962, 11.346, -10.006], [0.058, 5.67, -10.008], [4.072, 5.67, -10.008], [6.048, 8.498, -8.059], [2.034, 8.498, -8.059], [1.982, 2.823, -8.058], [5.995, 2.823, -8.058], [0.024, 9.921, -8.014], [4.037, 9.921, -8.014], [3.993, 4.246, -8.015], [8.006, 4.246, -8.015], [6.02, 7.095, -6.02], [6.02, 1.419, -6.02], [2.007, 7.095, -6.02], [2.007, 1.419, -6.02], [0.0, 0.0, -6.02], [0.0, 5.676, -6.02], [4.013, 0.0, -6.02], [4.013, 5.676, -6.02], [0.0, 9.932, -4.013], [0.0, 4.257, -4.013], [4.013, 9.932, -4.013], [4.013, 4.257, -4.013], [2.007, 2.838, -4.013], [2.007, 8.514, -4.013], [6.02, 2.838, -4.013], [6.02, 8.514, -4.013], [2.007, 1.419, -2.007], [2.007, 7.095, -2.007], [6.02, 1.419, -2.007], [6.02, 7.095, -2.007], [4.013, 5.676, -2.007], [4.013, 0.0, -2.007], [0.0, 5.676, -2.007], [0.0, 0.0, -2.007], [4.013, 4.257, 0.0], [4.013, 9.932, 0.0], [0.0, 4.257, 0.0], [0.0, 9.932, 0.0], [6.02, 8.514, 0.0], [6.02, 2.838, 0.0], [2.007, 8.514, 0.0], [2.007, 2.838, 0.0], [6.02, 7.095, 2.007], [6.02, 1.419, 2.007], [2.007, 7.095, 2.007], [2.007, 1.419, 2.007], [0.0, 0.0, 2.007], [0.0, 5.676, 2.007], [4.013, 0.0, 2.007], [4.013, 5.676, 2.007], [0.0, 9.932, 4.013], [0.0, 4.257, 4.013], [4.013, 9.932, 4.013], [4.013, 4.257, 4.013], [2.007, 2.838, 4.013], [2.007, 8.514, 4.013], [6.02, 2.838, 4.013], [6.02, 8.514, 4.013], [2.007, 1.419, 6.02], [2.007, 7.095, 6.02], [6.02, 1.419, 6.02], [6.02, 7.095, 6.02], [4.013, 5.676, 6.02], [4.013, 0.0, 6.02], [0.0, 5.676, 6.02], [0.0, 0.0, 6.02], [4.008, 9.807, 7.952], [0.009, 9.824, 7.955], [1.999, 2.903, 8.006], [6.023, 2.884, 8.011], [4.018, 4.289, 8.033], [8.017, 4.305, 8.043], [6.029, 8.41, 8.124], [2.001, 8.382, 8.176], [3.996, 0.054, 9.746], [0.012, 0.074, 9.756], [2.009, 1.463, 9.96], [6.012, 1.434, 9.967], [4.054, 5.52, 10.171], [8.001, 5.45, 10.245], [6.051, 7.232, 10.466], [1.972, 7.099, 10.58], [4.07, 10.462, 11.955], [7.977, 10.478, 11.962], [5.866, 4.725, 11.958], [2.197, 4.7, 11.965], [0.009, 3.67, 12.015], [6.039, 9.007, 12.147], [6.0, 2.182, 12.377], [2.021, 2.165, 12.381], [0.109, 8.034, 12.604], [3.928, 8.052, 12.629], [2.03, 6.781, 13.172], [5.99, 6.73, 13.24], [0.002, 1.133, 13.261], [4.003, 1.055, 13.305], [1.995, 10.95, 13.507], [6.029, 11.017, 13.558], [-0.006, 5.391, 13.613], [4.018, 5.338, 13.698], [0.007, 3.046, 14.587], [4.001, 3.004, 14.604], [6.019, 8.679, 14.68], [2.007, 8.678, 14.697], [2.015, 1.603, 14.903], [6.006, 1.621, 14.916], [0.016, 7.292, 14.96], [3.994, 7.3, 14.989], [6.022, 6.119, 15.592], [-0.002, 0.467, 15.573], [2.005, 6.107, 15.594], [4.013, 0.45, 15.614], [6.025, 10.59, 16.098], [0.001, 4.898, 16.119], [2.0, 10.587, 16.074], [4.012, 4.883, 16.123], [-0.01, 9.129, 16.451], [1.995, 3.436, 16.423], [4.019, 9.133, 16.462], [6.029, 3.447, 16.419], [0.002, 6.798, 17.565], [2.005, 1.13, 17.542], [4.01, 6.797, 17.563], [6.02, 1.138, 17.544], [2.007, 5.34, 17.877], [4.012, 11.033, 17.878], [6.018, 5.346, 17.869], [0.001, 11.038, 17.858], [4.014, 4.156, 18.438], [6.022, 9.851, 18.436], [-0.001, 4.158, 18.436], [2.005, 9.847, 18.425], [-0.0, 8.67, 19.012], [2.005, 2.985, 19.017], [4.013, 8.671, 19.017], [6.022, 2.987, 19.018], [2.007, 7.213, 19.333], [4.012, 1.538, 19.336], [6.017, 7.214, 19.332], [0.0, 1.536, 19.334], [2.003, 4.893, 20.438], [4.015, 10.573, 20.443], [6.018, 4.895, 20.436], [0.003, 10.573, 20.437], [4.014, 3.443, 20.766], [6.021, 9.121, 20.764], [0.0, 3.443, 20.766], [2.006, 9.121, 20.761], [6.025, 2.248, 21.33], [-0.004, 7.925, 21.326], [2.012, 2.248, 21.33], [4.009, 7.926, 21.328]]}, "structure_relaxed_in_r2scan": {"lattice_angstrom": [[8.027, 0.0, 0.0], [0.0, 11.351, 0.0], [-3.016, 4.304, 38.78]], "species": ["Ni", "Ni", "Ni", "Ni", "Ga", "Ga", "Ga", "Ga", "Ga", "Ga", "Ga", "Ga", "Ni", "Ni", "Ni", "Ni", "Ga", "Ga", "Ga", "Ga", "Ga", "Ga", "Ga", "Ga", "Ni", "Ni", "Ni", "Ni", "Ge", "Ge", "Ge", "Ge", "Ge", "Ge", "Ge", "Ge", "Ge", "Ge", "Ge", "Ge", "Ge", "Ge", "Ge", "Ge", "Ge", "Ge", "Ge", "Ge", "Ge", "Ge", "Ge", "Ge", "Ge", "Ge", "Ge", "Ge", "Ge", "Ge", "Ge", "Ge", "Ge", "Ge", "Ge", "Ge", "Ge", "Ge", "Ge", "Ge", "Ge", "Ge", "Ge", "Ge", "Ge", "Ge", "Ge", "Ge", "Ge", "Ge", "Ge", "Ge", "Ge", "Ge", "Ge", "Ge", "Ge", "Ge", "Ge", "Ge", "Ge", "Ge", "Ge", "Ge", "Ge", "Ge", "Ge", "Ge", "Ge", "Ge", "Ge", "Ge", "Ge", "Ge", "Ge", "Ge", "Ge", "Ge", "Ge", "Ge", "Ge", "Ge", "Ge", "Ge", "Ge", "Ge", "Ge", "Ge", "Ge", "Ge", "Ge", "Ge", "Ge", "Ge", "Ge", "Ge", "Ge", "Ge", "Ge", "Ge", "Ni", "Ni", "Ga", "Ga", "Ga", "Ga", "Ni", "Ni", "Ni", "Ni", "Ga", "Ga", "Ga", "Ga", "Ga", "Ga", "Ga", "Ga", "Ni", "Ni", "Ni", "Ni", "Ga", "Ga", "Ga", "Ga", "Ni", "Ni", "Ni", "Ni", "Ga", "Ga", "Ga", "Ga", "Ga", "Ga", "Ga", "Ga", "Ni", "Ni", "Ni", "Ni", "Ga", "Ga", "Ga", "Ga", "Ni", "Ni", "Ni", "Ni", "Ga", "Ga", "Ga", "Ga", "Ga", "Ga", "Ga", "Ga", "Ni", "Ni", "Ni", "Ni", "Ga", "Ga", "Ga", "Ga"], "cartesian_positions_angstrom": [[7.022, 8.123, -16.876], [3.008, 8.122, -16.881], [1.015, 2.447, -16.885], [5.028, 2.447, -16.883], [7.031, 1.024, -16.542], [3.015, 1.023, -16.541], [1.008, 6.698, -16.537], [5.021, 6.698, -16.537], [3.021, 10.077, -15.498], [7.034, 10.078, -15.496], [0.998, 4.401, -15.499], [5.01, 4.402, -15.499], [1.003, 8.618, -15.138], [7.032, 2.948, -15.147], [5.015, 8.617, -15.137], [3.019, 2.947, -15.146], [7.028, 7.457, -14.501], [1.006, 1.781, -14.508], [5.019, 1.782, -14.507], [3.013, 7.455, -14.505], [5.068, 10.63, -13.847], [2.96, 4.955, -13.844], [1.055, 10.629, -13.847], [6.973, 4.955, -13.843], [5.01, 6.31, -13.801], [3.019, 0.634, -13.81], [7.033, 0.634, -13.81], [0.998, 6.312, -13.798], [2.607, 2.598, -12.306], [6.619, 2.598, -12.304], [5.422, 8.282, -12.306], [1.41, 8.284, -12.306], [3.406, 10.025, -12.04], [7.417, 10.025, -12.039], [4.628, 4.347, -12.043], [0.614, 4.348, -12.042], [6.034, 7.104, -10.088], [2.02, 7.104, -10.088], [1.998, 1.431, -10.084], [6.012, 1.433, -10.084], [7.97, 11.328, -10.004], [3.958, 11.328, -10.004], [0.06, 5.647, -10.004], [4.074, 5.647, -10.005], [6.047, 8.502, -8.048], [2.034, 8.503, -8.048], [1.981, 2.827, -8.046], [5.994, 2.828, -8.045], [0.022, 9.919, -8.006], [4.036, 9.92, -8.007], [3.992, 4.243, -8.005], [8.006, 4.242, -8.005], [6.02, 7.095, -6.02], [6.02, 1.419, -6.02], [2.007, 7.095, -6.02], [2.007, 1.419, -6.02], [0.0, 0.0, -6.02], [0.0, 5.676, -6.02], [4.013, 0.0, -6.02], [4.013, 5.676, -6.02], [0.0, 9.932, -4.013], [0.0, 4.257, -4.013], [4.013, 9.932, -4.013], [4.013, 4.257, -4.013], [2.007, 2.838, -4.013], [2.007, 8.514, -4.013], [6.02, 2.838, -4.013], [6.02, 8.514, -4.013], [2.007, 1.419, -2.007], [2.007, 7.095, -2.007], [6.02, 1.419, -2.007], [6.02, 7.095, -2.007], [4.013, 5.676, -2.007], [4.013, 0.0, -2.007], [0.0, 5.676, -2.007], [0.0, 0.0, -2.007], [4.013, 4.257, 0.0], [4.013, 9.932, 0.0], [0.0, 4.257, 0.0], [0.0, 9.932, 0.0], [6.02, 8.514, 0.0], [6.02, 2.838, 0.0], [2.007, 8.514, 0.0], [2.007, 2.838, 0.0], [6.02, 7.095, 2.007], [6.02, 1.419, 2.007], [2.007, 7.095, 2.007], [2.007, 1.419, 2.007], [0.0, 0.0, 2.007], [0.0, 5.676, 2.007], [4.013, 0.0, 2.007], [4.013, 5.676, 2.007], [0.0, 9.932, 4.013], [0.0, 4.257, 4.013], [4.013, 9.932, 4.013], [4.013, 4.257, 4.013], [2.007, 2.838, 4.013], [2.007, 8.514, 4.013], [6.02, 2.838, 4.013], [6.02, 8.514, 4.013], [2.007, 1.419, 6.02], [2.007, 7.095, 6.02], [6.02, 1.419, 6.02], [6.02, 7.095, 6.02], [4.013, 5.676, 6.02], [4.013, 0.0, 6.02], [0.0, 5.676, 6.02], [0.0, 0.0, 6.02], [4.01, 9.834, 7.976], [0.012, 9.842, 7.969], [2.007, 2.896, 8.007], [6.025, 2.884, 8.008], [4.022, 4.292, 8.023], [8.024, 4.298, 8.032], [6.032, 8.439, 8.11], [2.005, 8.411, 8.16], [4.01, 0.07, 9.777], [0.011, 0.081, 9.764], [2.006, 1.475, 9.982], [6.025, 1.456, 9.981], [4.072, 5.559, 10.142], [8.008, 5.507, 10.2], [6.052, 7.235, 10.437], [1.996, 7.117, 10.535], [4.049, 10.467, 11.983], [7.992, 10.498, 11.979], [5.835, 4.691, 11.937], [2.216, 4.678, 11.955], [0.01, 3.699, 11.926], [6.032, 9.007, 12.114], [6.018, 2.188, 12.404], [2.012, 2.18, 12.409], [0.117, 8.076, 12.6], [3.912, 8.071, 12.62], [2.017, 6.773, 13.139], [6.002, 6.722, 13.194], [0.005, 1.12, 13.298], [4.002, 1.07, 13.321], [2.0, 10.961, 13.514], [6.022, 11.033, 13.552], [-0.002, 5.375, 13.58], [4.019, 5.342, 13.667], [0.004, 3.039, 14.587], [4.011, 3.022, 14.578], [6.021, 8.674, 14.658], [2.008, 8.672, 14.692], [2.02, 1.602, 14.916], [6.01, 1.615, 14.939], [0.016, 7.292, 14.923], [3.996, 7.306, 14.955], [6.019, 6.116, 15.56], [0.002, 0.478, 15.586], [2.007, 6.103, 15.564], [4.014, 0.464, 15.621], [6.026, 10.579, 16.086], [-0.0, 4.905, 16.088], [2.001, 10.585, 16.071], [4.013, 4.897, 16.108], [-0.005, 9.132, 16.443], [2.004, 3.442, 16.428], [4.025, 9.134, 16.458], [6.022, 3.45, 16.433], [0.006, 6.803, 17.532], [2.005, 1.136, 17.531], [4.01, 6.806, 17.539], [6.022, 1.139, 17.535], [2.006, 5.345, 17.875], [4.015, 11.035, 17.876], [6.02, 5.357, 17.865], [0.001, 11.043, 17.858], [4.015, 4.166, 18.425], [6.025, 9.862, 18.426], [-0.003, 4.166, 18.419], [2.007, 9.856, 18.413], [0.004, 8.667, 18.997], [2.003, 2.992, 19.011], [4.015, 8.67, 19.008], [6.019, 2.995, 19.011], [2.011, 7.221, 19.327], [4.012, 1.549, 19.33], [6.021, 7.224, 19.325], [-0.001, 1.546, 19.331], [2.002, 4.894, 20.435], [4.016, 10.574, 20.434], [6.017, 4.896, 20.43], [0.005, 10.571, 20.429], [4.003, 3.454, 20.755], [6.029, 9.131, 20.753], [-0.008, 3.453, 20.754], [2.014, 9.13, 20.75], [6.015, 2.244, 21.315], [0.003, 7.918, 21.307], [2.002, 2.242, 21.316], [4.016, 7.918, 21.309]]}}], "notes_on_the_results": {"notes": ["the search could add or remove atoms at the chemical potentials given, as if from a reservoir, and the interface energy includes what that gained; had the two crystals been their only source, with pure elements left over, the same cells would give 1.33 J/m², or less if those elements reacted in turn"]}, "run_times": ["structure search with the learned potential PET-MAD, 2 runs (194 to 196 atoms): 783 to 1,440 s each on 16 vCPUs (AMD EPYC).", "r²SCAN relaxation in our DFT code, 2 runs (194 to 196 atoms): 172 to 307 s each on 60 vCPUs (AMD EPYC).", "r²SCAN single point in our DFT code (196 atoms): 398 s on 60 vCPUs (AMD EPYC).", "r²SCAN single point in our DFT code (194 atoms): 246 s on 60 vCPUs (AMD EPYC)."]}